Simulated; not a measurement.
{"formula": "C19H16ClRh", "space_group": "C2", "property": "electric field gradients and quadrupole couplings", "method": {"name": "r²SCAN+rVV10", "program": "dft", "known_error": "In our tests on 74 crystals, 83 quadrupole couplings of various elements lay typically 10% from the measured ones, and within 25% four times in five, though small ones can be far off."}, "notes": ["The gradients are for atoms at rest. Vzz is the tensor's principal value of largest size. A coupling is the size of eQVzz/h, for the isotope's tabulated quadrupole moment Q (Stone, IAEA, INDC(NDS)-0833, 2021). A site's number counts its element's sites in the structure's order.", "Our tests had no ²H. Where water or a CH₃, NH₃ or NH₄ group turns, a measured coupling is an average, and can be far smaller.", "The remaining notes are on the crystal's structure and ground state.", "In a crystal of molecules, the gap in r²SCAN+rVV10 was typically 35 to 45% narrower than by G₀W₀ in our tests."], "values": {"sites": {"Rh": {"Vzz_1e21_V_per_m2": 2.76, "asymmetry": 0.46}, "C1": {"Vzz_1e21_V_per_m2": 3.27, "asymmetry": 0.03}, "C2": {"Vzz_1e21_V_per_m2": 2.85, "asymmetry": 0.2}, "C3": {"Vzz_1e21_V_per_m2": 2.86, "asymmetry": 0.16}, "C4": {"Vzz_1e21_V_per_m2": 2.83, "asymmetry": 0.21}, "C5": {"Vzz_1e21_V_per_m2": 2.92, "asymmetry": 0.16}, "C6": {"Vzz_1e21_V_per_m2": 2.67, "asymmetry": 0.18}, "C7": {"Vzz_1e21_V_per_m2": 2.72, "asymmetry": 0.42}, "C8": {"Vzz_1e21_V_per_m2": 2.17, "asymmetry": 0.54}, "C9": {"Vzz_1e21_V_per_m2": 2.7, "asymmetry": 0.16}, "C10": {"Vzz_1e21_V_per_m2": 2.87, "asymmetry": 0.16}, "C11": {"Vzz_1e21_V_per_m2": 2.47, "asymmetry": 0.29}, "C12": {"Vzz_1e21_V_per_m2": 2.73, "asymmetry": 0.42}, "C13": {"Vzz_1e21_V_per_m2": -0.9, "asymmetry": 0.28}, "C14": {"Vzz_1e21_V_per_m2": 2.42, "asymmetry": 0.34}, "C15": {"Vzz_1e21_V_per_m2": 3.06, "asymmetry": 0.12}, "C16": {"Vzz_1e21_V_per_m2": 1.85, "asymmetry": 0.38}, "C17": {"Vzz_1e21_V_per_m2": 2.84, "asymmetry": 0.14}, "C18": {"Vzz_1e21_V_per_m2": -1.14, "asymmetry": 0.24}, "C19": {"Vzz_1e21_V_per_m2": 0.98, "asymmetry": 0.7}, "H1": {"Vzz_1e21_V_per_m2": 2.85, "asymmetry": 0.05, "isotope": "2H", "quadrupole_coupling_size_MHz": 0.197, "highest_NQR_line_MHz": 0.151}, "H2": {"Vzz_1e21_V_per_m2": 2.94, "asymmetry": 0.06, "isotope": "2H", "quadrupole_coupling_size_MHz": 0.203, "highest_NQR_line_MHz": 0.156}, "H3": {"Vzz_1e21_V_per_m2": 2.89, "asymmetry": 0.06, "isotope": "2H", "quadrupole_coupling_size_MHz": 0.2, "highest_NQR_line_MHz": 0.153}, "H4": {"Vzz_1e21_V_per_m2": 2.85, "asymmetry": 0.06, "isotope": "2H", "quadrupole_coupling_size_MHz": 0.197, "highest_NQR_line_MHz": 0.151}, "H5": {"Vzz_1e21_V_per_m2": 2.9, "asymmetry": 0.05, "isotope": "2H", "quadrupole_coupling_size_MHz": 0.201, "highest_NQR_line_MHz": 0.153}, "H6": {"Vzz_1e21_V_per_m2": 2.88, "asymmetry": 0.07, "isotope": "2H", "quadrupole_coupling_size_MHz": 0.199, "highest_NQR_line_MHz": 0.153}, "H7": {"Vzz_1e21_V_per_m2": 2.88, "asymmetry": 0.06, "isotope": "2H", "quadrupole_coupling_size_MHz": 0.199, "highest_NQR_line_MHz": 0.153}, "H8": {"Vzz_1e21_V_per_m2": 2.87, "asymmetry": 0.05, "isotope": "2H", "quadrupole_coupling_size_MHz": 0.198, "highest_NQR_line_MHz": 0.152}, "H9": {"Vzz_1e21_V_per_m2": 2.82, "asymmetry": 0.01, "isotope": "2H", "quadrupole_coupling_size_MHz": 0.195, "highest_NQR_line_MHz": 0.147}, "H10": {"Vzz_1e21_V_per_m2": 2.91, "asymmetry": 0.07, "isotope": "2H", "quadrupole_coupling_size_MHz": 0.201, "highest_NQR_line_MHz": 0.154}, "H11": {"Vzz_1e21_V_per_m2": 2.73, "asymmetry": 0.01, "isotope": "2H", "quadrupole_coupling_size_MHz": 0.188, "highest_NQR_line_MHz": 0.142}, "H12": {"Vzz_1e21_V_per_m2": 2.82, "asymmetry": 0.01, "isotope": "2H", "quadrupole_coupling_size_MHz": 0.195, "highest_NQR_line_MHz": 0.146}, "H13": {"Vzz_1e21_V_per_m2": 2.89, "asymmetry": 0.06, "isotope": "2H", "quadrupole_coupling_size_MHz": 0.199, "highest_NQR_line_MHz": 0.153}, "H14": {"Vzz_1e21_V_per_m2": 2.95, "asymmetry": 0.05, "isotope": "2H", "quadrupole_coupling_size_MHz": 0.204, "highest_NQR_line_MHz": 0.156}, "H15": {"Vzz_1e21_V_per_m2": 2.76, "asymmetry": 0.01, "isotope": "2H", "quadrupole_coupling_size_MHz": 0.191, "highest_NQR_line_MHz": 0.143}, "H16": {"Vzz_1e21_V_per_m2": 2.88, "asymmetry": 0.07, "isotope": "2H", "quadrupole_coupling_size_MHz": 0.199, "highest_NQR_line_MHz": 0.153}, "Cl": {"Vzz_1e21_V_per_m2": -11.9, "asymmetry": 0.26, "Vzz_axis": "at 85° to its shortest bond (to Rh)", "isotope": "35Cl", "quadrupole_coupling_size_MHz": 23.4, "highest_NQR_line_MHz": 11.9}}}, "structure": {"cell": {"a": 16.885, "b": 7.909, "c": 11.522, "beta": 105.76}, "sites": [["Rh", "4c", 0.0865, 0.0006, 0.0691], ["C", "4c", 0.0274, 0.4765, 0.7748], ["C", "4c", 0.0331, 0.3896, 0.6726], ["C", "4c", 0.069, 0.4186, 0.8889], ["C", "4c", 0.0818, 0.2451, 0.6848], ["C", "4c", 0.1077, 0.7967, 0.4844], ["C", "4c", 0.1145, 0.9241, 0.4048], ["C", "4c", 0.1164, 0.2705, 0.903], ["C", "4c", 0.1215, 0.1809, 0.2074], ["C", "4c", 0.1228, 0.1864, 0.7987], ["C", "4c", 0.1496, 0.6444, 0.4864], ["C", "4c", 0.1555, 0.2018, 0.0228], ["C", "4c", 0.164, 0.9022, 0.3258], ["C", "4c", 0.1679, 0.2991, 0.1429], ["C", "4c", 0.1707, 0.0344, 0.2401], ["C", "4c", 0.1985, 0.6208, 0.4081], ["C", "4c", 0.2041, 0.0529, 0.0539], ["C", "4c", 0.2058, 0.7486, 0.329], ["C", "4c", 0.2459, 0.0635, 0.1899], ["C", "4c", 0.2419, 0.7554, 0.793], ["H", "4c", 0.0103, 0.5891, 0.2345], ["H", "4c", -0.001, 0.4351, 0.5846], ["H", "4c", 0.0635, 0.4884, 0.9672], ["H", "4c", 0.0706, 0.8163, 0.5468], ["H", "4c", 0.0719, 0.2214, 0.2438], ["H", "4c", 0.0815, 0.0421, 0.4032], ["H", "4c", 0.0881, 0.1778, 0.6056], ["H", "4c", 0.1449, 0.5456, 0.5495], ["H", "4c", 0.1497, 0.4315, 0.137], ["H", "4c", 0.1592, 0.0721, 0.8073], ["H", "4c", 0.1976, 0.8032, 0.8389], ["H", "4c", 0.2011, 0.4822, 0.7756], ["H", "4c", 0.2314, 0.5027, 0.4097], ["H", "4c", 0.226, 0.9722, 0.9933], ["H", "4c", 0.2241, 0.793, 0.6982], ["H", "4c", 0.2435, 0.7294, 0.2676], ["Cl", "4c", 0.0277, 0.8731, 0.8774]], "relaxed_in": "r²SCAN+rVV10", "starting_structure": "a measured one from the Crystallography Open Database"}, "ground_state": {"method": "r²SCAN+rVV10", "program": "dft", "energy_above_hull_meV_per_atom": 174, "magnetic_order": "none"}, "notes_on_the_results": {"notes": ["By Löwdin's projections, Cl's p orbital along the axis of Vzz holds 1.95 electrons, and the two across it 1.76 each on average. These counts move charge from anions to cations, so they compare only between sites with like neighbours, and to about 0.03 electron. In our tests an imbalance of under 0.2 electron followed the gradient poorly."]}, "run_times": {"this_property": ["r²SCAN+rVV10 single point with electric field gradients (74 atoms, 72 k-points): 58 s on 16 vCPUs (Intel Xeon).", "r²SCAN+rVV10 single point (74 atoms, 72 k-points): 71 s on 16 vCPUs (Intel Xeon).", "Together these used 34 vCPU-minutes."]}}